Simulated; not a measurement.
{"formula": "CrCo3Ni4", "space_group": "I4/mmm", "property": "magnetocrystalline anisotropy and orbital moments", "method": {"name": "r²SCAN with spin–orbit coupling, in the projected form, by second variation, summed by tetrahedra", "program": "dft", "known_error": "On 20 ferromagnetic metals in our tests, given their measured structures and orders, it had the measured easy direction for 16 and the anisotropy constant within a factor of two for 10, but another order can reverse its sign. r²SCAN has no unique form for spins that can tilt. On 60 random magnets with small cells, in the DFT code but with smearing, older PAW data and coarser k-meshes, the spin–orbit part in its multicollinear form, which we trust less, differed from the projected form's by a median of 21%, and had the other sign for 6. In the projected form, second variation came within 10% of self-consistent runs for 56 of the 58 of those that had both."}, "notes": ["The anisotropy is for 0 K, and includes the dipolar energy. We haven't tested the orbital moments against measurements.", "An element's sites are numbered as they come in the structure.", "The remaining notes are on the crystal's structure and ground state.", "r²SCAN puts the magnetic metals Cr, Fe and Co too low in energy beside many of their compounds, so one that has been made can seem unstable, most of all where that element is among its competing phases.", "r²SCAN can give a metal moments that are too large, or that the real one lacks, and can choose the wrong order."], "caution": "Some of these results are doubtful; see the notes after them.", "structure": {"cell": {"a": 3.463, "c": 14.409}, "sites": [["Cr", "2a", 0, 0, 0], ["Co", "2b", 0, 0, 0.5], ["Co", "4e", 0, 0, 0.2505], ["Ni", "8g", 0, 0.5, 0.1262]], "relaxed_in": "r²SCAN", "starting_structure": "a calculated one from the Alexandria database"}, "values": {"anisotropy_constant_MJ_per_m3": -0.0002, "anisotropy_energy_meV_per_magnetic_atom": 0.0, "easy_plane_at_right_angles_to": "c", "direction_is_clear_of_the_k_point_error": false, "spin_magnetisation_T": 1.28, "orbital_moments_μB": {"spins along c": {"Cr": -0.001, "Co1": 0.061, "Co2": 0.08, "Ni": 0.035}, "spins along a": {"Cr": 0.004, "Co1": 0.053, "Co2": 0.087, "Ni": 0.027}}}, "ground_state": {"method": "r²SCAN", "program": "dft", "energy_above_hull_meV_per_atom": 73, "magnetic_order": "ferromagnetic"}, "notes_on_the_results": {"notes": ["Spin–orbit coupling is added to the collinear state by second variation. In r²SCAN the spin moments within atomic spheres are Cr 1.87, Co1 1.59, Co2 2.06, Ni 0.61 μB. The magnetic atoms are taken to be those of Cr, Co1, Co2 and Ni.", "The spins come out lying in the plane at right angles to c. Along c they cost 0.0000 meV per magnetic atom more, so K = −0.0002 MJ/m³, to within about 0.0204 from the k-points and how they are summed. K is too near its error, so which direction is easier isn't settled.", "In meV per magnetic atom, the energy along a less that along c is made of +0.0108 from spin–orbit coupling in second variation with smearing, −0.0028 from removing the smearing and −0.0081 from the dipolar fields between the atoms (without a sample's shape). Half the change in each element's spin–orbit energy is Cr −0.0024, Co −0.0093, Ni +0.0219. That splits what two elements cause together equally between them, and would add up to the first part if second order were exact.", "Orbital moments are means over a site's atoms, projected on orthogonalised (Löwdin) atomic orbitals, in second variation, and positive where parallel to the atom's spin.", "The anisotropy field 2|K|/M would be 0.0004 T, but no field, magnetic hardness or energy product is given as a value, since K's sign isn't settled.", "The dipolar part is summed over the spin density of the run without spin–orbit coupling. It leaves out each atom's field on itself, taking an atom to be all the points that lie nearest to it.", "In its projected form, r²SCAN sees the spin density only along the direction that is being tested, so a tilt of the spins away from that direction has no exchange field.", "The finest k-mesh has 4,096 points. The directions' energies are summed on it by tetrahedra, which have no smearing but converge more slowly with the k-mesh. The density, the spin and orbital moments and the elements' shares have a Gaussian smearing of 0.1 eV. The PAW data and the cutoff, of 561 eV, are the defaults of the DFT code."]}, "run_times": {"this_property": ["r²SCAN single point (8 atoms, 512 k-points, spin-polarised): 14 s on 4 vCPUs (Intel Xeon).", "NumPy and SciPy, dipolar sum over the spin density: 2 s on 4 vCPUs (Intel Xeon).", "r²SCAN single point with force-theorem magnetic anisotropy, continued from the converged state, 2 runs (8 atoms, 512 k-points, spin-polarised): 49 s and 2.5 min (4,096-point k-mesh for the non-self-consistent bands) on 4 vCPUs (Intel Xeon).", "Together these used 14 vCPU-minutes."]}}